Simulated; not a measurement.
{"formula": "Pd8Al2Sb", "space_group": "Imm2", "property": "orbital make-up of the electronic states", "method": {"name": "r²SCAN, with Löwdin's projections of the states", "program": "our DFT code", "known_error": "In our tests on 61 crystals, our DFT code and VASP agreed within 0.05 eV on a centre and 1 point on a share nine times in ten, but another choice of orbitals often changes a share by 10 to 60% of itself, and typically moves a centre by 0.1 eV, or by 0.3 for an early metal's d and 0.7 for a metal's p."}, "notes": ["Our DFT code projects the states on free atoms' orbitals, made orthogonal by Löwdin's method, and our own script averages over energy, so counts and shares are approximate.", "A shell's centre is the mean energy of the middle 80% of its filled states, over all its element's atoms, and its marks are the means around their 10% and 90% points. Its count includes its share of the bonds, so a formally empty shell has one too.", "Energies are from the Fermi level, and states are counted down to −12 eV, or −17 for Al 3p, Sb 5s and Sb 5p. A shell may have gaps between its marks, so its centre is a mean and needn't be a level. Weight in a distant band can pull a mark far out, and the centre too.", "Densities of states are of both spins, and are converged to about 5%, except beside narrow peaks and in dips. Those at the Fermi level are averaged over about 0.1 eV, so beside a steep edge they take in its tail.", "The rest of the states lies in shells that aren't named, such as most elements' outer s, or in no orbital, as between the atoms. Most metals' empty p shells aren't projected on, so their neighbours' counts and shares take in part of that weight.", "These states are calculated without spin–orbit coupling, which would split Sb 5p."], "structure": {"cell": {"a": 4.279, "b": 12.867, "c": 6.214}, "sites": [["Pd", "2a", 0, 0, 0], ["Pd", "2b", 0, 0.5, 0.2155], ["Pd", "4d", 0, 0.1584, 0.6772], ["Pd", "4d", 0, 0.2084, 0.128], ["Pd", "4d", 0, 0.3774, 0.8379], ["Al", "4d", 0, 0.3378, 0.4334], ["Sb", "2a", 0, 0, 0.4165]], "relaxed_in": "r²SCAN", "starting_structure": "a calculated one from the Alexandria database"}, "values": {"filled_shells": {"Pd 4d": {"electrons_per_atom": 9.4, "centre_eV": -2.96, "lower_mark_eV": -5.0, "upper_mark_eV": -1.2}, "Al 3p": {"electrons_per_atom": 2.0, "centre_eV": -3.62, "lower_mark_eV": -5.7, "upper_mark_eV": -0.7}, "Sb 5s": {"electrons_per_atom": 1.5, "centre_eV": -10.41, "lower_mark_eV": -11.3, "upper_mark_eV": -2.9}, "Sb 5p": {"electrons_per_atom": 3.1, "centre_eV": -4.68, "lower_mark_eV": -6.2, "upper_mark_eV": -1.0}}, "states_at_the_fermi_level_per_eV_per_atom": 0.41, "mean_states_per_eV_per_atom_in_ranges_from_the_fermi_level": {"−1.5 to 0 eV": 0.85, "−0.3 to 0 eV": 0.42, "0 to 0.3 eV": 0.39, "0 to 1.5 eV": 0.31}, "shares_at_the_fermi_level_percent": {"Pd 4d": 50, "Al 3p": 18, "Sb 5p": 10, "Sb 5s": 3, "the rest": 19}, "states_at_the_fermi_level_per_eV_per_atom_of_its_element": {"Pd 4d": 0.28, "Al 3p": 0.41, "Sb 5s": 0.12, "Sb 5p": 0.47}}, "ground_state": {"method": "r²SCAN", "program": "our DFT code", "energy_above_hull_meV_per_atom": 68, "magnetic_order": "none"}, "notes_on_the_results": {"notes": ["Within 1.5 eV of the Fermi level the density of states, per eV and atom and averaged over about 0.1 eV, is highest (1.81) at the lower end of that range. Within 1.5 eV of the Fermi level it is lowest (0.24) at +0.95 eV.", "The remaining notes are on the crystal's structure and ground state.", "Another structure of this formula, one from Alexandria in space group C2/m, lies 41 meV per atom below the crystal."]}, "run_times": {"this_property": ["Our DFT code, r²SCAN single point with density of states (11 atoms, 9×9×9 k-mesh, 16×16×16 k-mesh for the density of states): 80 s on 16 vCPUs (AMD EPYC)."]}}